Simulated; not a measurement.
{"step": "Al(CH3)2Cl2* + Cu* → Al(CH3)Cl2* + Cu(CH3)*", "face": "θ-CuAl₂(101)", "about": "Part of a network of reactions for the thermal atomic layer deposition of CuAl2 on itself. The slab was cut from the crystal at rev-vdW-DF2's lattice (a = 6.044, c = 4.870 Å), and is 6.3 Å thick, with its lowest 42% of atoms held and Al and Cu outermost. In rev-vdW-DF2 its surface energy is 20% above that of the lowest face that was tried, (001), at chemical potentials midway between those of the film's equilibria with its two neighbouring solids. In rev-vdW-DF2's tests of this slab with Cl, CO and an adatom, a finer k-mesh than the energies' moved an energy of adsorption by up to 0.03 eV (2.5%), a wider cell (where the site was the same) by 0.01 eV (1.1%), and more held layers by 0.11 eV (10.4%), where the percentages are of those energies' mean size. By rev-vdW-DF2's static energies this ending would take up more Al even at the film's Al-poor limit, so a lone fragment here binds to a face that would probably be partly covered. The film is taken to be this form of the crystal, though it may grow in another, or be amorphous.", "method": "Plane-wave PAW DFT in our DFT code. rev-vdW-DF2 made the structures and vibrations, from starts that learned potentials proposed, and r²SCAN+rVV10, optB88-vdW and RPBE are single points on those structures. optB88-vdW is close kin to rev-vdW-DF2, so their agreement shows little, and RPBE has no dispersion, so it binds large fragments too weakly. A star marks what is adsorbed. Each fragment is alone in its cell on a clean face, where a film that grows is crowded and rough. Energies are electronic, with no zero-point energy unless they say so. The slab is Al48Cu24, with its lowest 30 atoms held, in a cell of 1.41 nm² by 25 Å, with a dipole correction. Its k-mesh is 2×2 shifted for structures and 3×3 shifted for energies, which are extrapolated from a Gaussian smearing of 0.2 eV. Each energy had a search for lower electronic states. rev-vdW-DF2's also tested for a magnet, and the other methods have spin only where it found one. Wavenumbers are with the slab held still, so by the reduced mass the stretch of a bond to one of its atoms is too low, by up to about half where that atom is much the lighter. Reactants and products are each at their lowest found, and apart, from runs that aren't among those timed here. Atoms count as bonded within 1.22 times the sum of their covalent radii plus 0.1 Å, and hollows of different stacking aren't told apart.", "search": "The learned potential PET-MAD began 36 scans and 80 guesses with the bonds half made, and refined the lowest, which it also tried at 24 other places. Another learned potential climbed from 32 copies of the lowest tops. DFT tried 4 of the lowest paths, and a lower one may exist. Moves between sites and conformers are taken to be faster than the step. One calculator jumped between all these structures, which is the likely cause of any warning on its trajectory's energy.", "known_errors": ["Against 15 barriers of small molecules on Ru, Rh, Ir and NiAl, derived from measurements (three are those of functionals that match molecular beams, one of them RPBE), the mean absolute error was 0.41 eV (46% of the mean size) in rev-vdW-DF2, 0.50 (55%) in r²SCAN+rVV10, 0.35 (39%) in optB88-vdW and 0.16 (18%) in RPBE. On average rev-vdW-DF2 put the 7 from the gas 0.56 eV (77%) too low, the 5 splittings on the surface 0.29 eV (31%) too low and the 3 recombinations 0.28 eV (22%) too high. In rev-vdW-DF2, 29 differences between them of over 0.2 eV (0.87 on average) were 58% off, and 86% had the right sign. So rev-vdW-DF2 missed our pass mark (0.2 eV and 25%, with differences under 50% off and 85% right in sign). RPBE met it. Trends between faces are barely tested. No measured case had a halogen, a precursor or a large ligand, or was on Mo or a silicide.", "In all 26 whole reactions that were checked against tabulated enthalpies (of metal halides, carbonyls and RuO₄), all four methods put the way from the gaseous precursor to the film too far uphill, by a mean 1.6 to 1.9 eV a molecule (47% to 57% of the mean size). Their spread doesn't show this error, and how it's shared among the steps is unknown.", "A random 162 steps were searched again on PET-MAD alone, about three times as hard and from another seed. In rev-vdW-DF2 its top was over 0.1 eV lower (about 14% of a typical barrier) in 24, and that much higher in 11. Only 10 of the lower ones were converged saddles that lead to the products, and those were at most 0.5 eV lower.", "As a test of the program alone, VASP made r²SCAN+rVV10 single points on the same structures for 1099 steps of smaller fragments without spin. Its barriers differed from our DFT code's by a mean 0.004 eV (0.6% of their mean size), and by at most 0.03."], "outcome": "The top is a saddle that was converged on DFT's forces, with a negative curvature along its mode. DFT relaxations from its two sides gave the structures before and after it. Those could stop at 0.05 eV/Å, so either may be a shelf and no true minimum.", "top_above_the_reactants_eV": {"r²SCAN+rVV10": 1.3, "RPBE": 0.99}, "reaction_energy_eV": {"rev-vdW-DF2": -0.12, "r²SCAN+rVV10": -0.32, "optB88-vdW": -0.02, "RPBE": 0.1, "range": "0.42 eV, 300% of their mean size (0.30 eV without RPBE)", "signs": "differ, but only by RPBE's"}, "rates": {"about": "By transition-state theory, at kT/h over the highest in free energy of the top and the two sides, with no tunnelling, diffusion or count of equivalent paths. Where two fragments meet, a constant is per site, and is to be multiplied by both coverages. The adsorbate's atoms vibrate harmonically on a rigid slab, with imaginary modes and those under 50 cm⁻¹ raised to that, which understates the entropy of what is loosely bound.", "°C": [200, 300, 400], "forward": {"rev-vdW-DF2_zero_point_change_to_the_top_eV": -0.01, "rev-vdW-DF2_prefactor_over_the_top_at_300_°C_per_s": "1.2e+13", "log10_rate_constant_per_s": {"rev-vdW-DF2": [1.1, 3.2, 4.7], "r²SCAN+rVV10": [-0.7, 1.7, 3.4], "optB88-vdW": [1.1, 3.2, 4.7], "RPBE": [2.6, 4.4, 5.7], "range": [3.3, 2.7, 2.3], "range_without_RPBE": [1.8, 1.5, 1.3]}}, "backward": {"rev-vdW-DF2_zero_point_change_to_the_top_eV": 0.01, "rev-vdW-DF2_prefactor_over_the_top_at_300_°C_per_s": "5.6e+13", "log10_rate_constant_per_s": {"rev-vdW-DF2": [0.3, 2.7, 4.3], "r²SCAN+rVV10": [-3.7, -0.6, 1.5], "optB88-vdW": [1.3, 3.5, 5.0], "RPBE": [4.1, 5.8, 7.0], "range": [7.8, 6.4, 5.5], "range_without_RPBE": [5.0, 4.1, 3.5]}}}, "in_rev-vdW-DF2": {"apart": {"Al(CH3)2Cl2*": "Cl to 1 Al (×2)", "Cu*": "Cu to 5 Al and 1 Cu", "Al(CH3)Cl2*": "Al to 1 Al and 1 Cu; Cl to 1 Al (×2)", "Cu(CH3)*": "Cu to 5 Al and 1 Cu; C to 1 Al"}, "along_the_path": {"before": {"eV_against_the_top_on_the_structures_mesh": -1.02, "parting_Al1–C2_Å": 1.95, "forming_C2–Cu12_Å": 4.05, "bonded": "Cl to 1 Al (×2); Cu to 5 Al and 1 Cu"}, "top": {"eV_against_the_top_on_the_structures_mesh": 0.0, "parting_Al1–C2_Å": 3.6, "forming_C2–Cu12_Å": 1.99, "bonded": "Cu to 5 Al and 1 Cu"}, "after": {"eV_against_the_top_on_the_structures_mesh": -1.31, "parting_Al1–C2_Å": 5.54, "forming_C2–Cu12_Å": 2.28, "bonded": "Al to 1 Al and 1 Cu; C to 1 Al; Cl to 1 Al; Cu to 5 Al and 1 Cu"}}, "at_the_top": {"bonds_to_the_slab_Å": {"Cu12–Al(s)": [2.47, 2.53, 2.61, 2.61, 2.76], "Cu12–Cu(s)": [2.59]}, "own_bonds_Å": {"Al1–C6": 1.93, "Al1–Cl10": 2.11, "Al1–Cl11": 2.12, "C2–Cu12": 1.99}, "bader_charge_e": -1.06, "bader_charges_e": {"Al1": 2.29, "C2": -0.27, "C6": -0.74, "Cl10": -0.83, "Cl11": -0.83, "Cu12": -0.69}, "work_function_eV": {"clean": 4.6, "with_it": 4.28}, "d_band_centre_of_the_bonded_atoms_when_clean_eV": -3.3, "largest_move_of_a_slab_atom_Å": 0.15, "wavenumbers_cm-1": "55i 13 22 25 38 43 68 78 90 100 114 123 140 145 150 163 392 477 523 613 654 660 682 703 1088 1189 1393 1394 1397 1402 2902 2945 2993 3018 3030 3045", "structure_Å": "Al1 0.00 0.00 3.80; C2 -3.21 0.73 2.36; H3 -3.10 -0.35 2.53; H4 -2.34 1.26 2.78; H5 -4.11 1.09 2.88; C6 -0.94 0.79 5.29; H7 -1.05 1.87 5.15; H8 -1.93 0.35 5.42; H9 -0.36 0.63 6.22; Cl10 -0.40 -1.93 3.03; Cl11 1.76 0.91 3.05; Cu12 -3.24 1.23 0.44; Al(s) -2.82 1.54 -1.97; Al(s) -1.81 -0.87 -0.65; Al(s) -4.85 2.99 -0.62; Cu(s) -0.77 1.44 -0.30; Al(s) -5.18 -0.32 0.01; Al(s) -2.14 3.55 -0.01"}}, "run_times": ["a search for a fragment's poses with the learned potential PET-MAD (83 atoms): 858 s on 16 vCPUs (Intel Xeon).", "a search for a step's saddles with the learned potential PET-MAD (84 atoms): 3,872 s on 16 vCPUs (AMD EPYC).", "rev-vdW-DF2 search for a saddle and its ends in our DFT code, with the learned potential PET-MAD choosing the steps, 2 runs (84 atoms): 310 to 2,802 s each on 16 vCPUs (AMD EPYC).", "rev-vdW-DF2 relaxation of a slab in our DFT code (72 atoms): 53 s on 16 vCPUs (Intel Xeon).", "rev-vdW-DF2 single point on a slab in our DFT code, with a search for lower electronic states, 3 runs (72 to 84 atoms): 18 to 678 s each on 16 vCPUs (AMD EPYC, Intel Xeon).", "r²SCAN+rVV10 single point on a slab in our DFT code, with a search for lower electronic states, 2 runs (72 to 84 atoms): 144 to 322 s each on 16 vCPUs (AMD EPYC, Intel Xeon).", "optB88-vdW single point on a slab in our DFT code, with a search for lower electronic states, 2 runs (72 to 84 atoms): 32 to 167 s each on 16 vCPUs (Intel Xeon).", "RPBE single point on a slab in our DFT code, with a search for lower electronic states, 2 runs (72 to 84 atoms): 27 to 36 s each on 16 vCPUs (AMD EPYC).", "searches for saddles and their ends with a learned potential, and not DFT (84 atoms): 43 s on one shared H100.", "rev-vdW-DF2 force constants of an adsorbate by finite differences in our DFT code, 2 runs (84 atoms): 650 to 1,028 s each on 16 vCPUs (AMD EPYC, Intel Xeon)."]}